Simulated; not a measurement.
{"formula": "Sr2Pt2Ge", "space_group": "C2/c", "property": "Bader charges", "method": {"name": "r²SCAN, with Bader's analysis of the density", "program": "our DFT code", "known_error": "In our tests on over 100 crystals, our DFT code's and VASP's mean charges of an element differed by 0.01 e in the median, and by about 0.3 e at most, in perchlorates, where our DFT code's match a calculation with all the electrons."}, "notes": ["A Bader charge is not an oxidation state: in a salt it's usually smaller, and in an alloy it also counts how the atoms share the space.", "Our own script averages the atoms' charges, and gives any maximum of the density on a bond between two like atoms of a non-metal or metalloid to those atoms.", "Electrons between the atoms, as in an electride, count as an atom's unless the density has a maximum there.", "The values leave out spin–orbit coupling."], "caution": "The crystal's structure or ground state is in some doubt; see the notes after the results.", "structure": {"cell": {"a": 9.858, "b": 5.913, "c": 8.208, "beta": 101.79}, "sites": [["Sr", "8f", 0.1524, 0.1281, 0.1519], ["Pt", "8f", 0.126, 0.3701, 0.5013], ["Ge", "4e", 0, 0.6046, 0.25]], "relaxed_in": "r²SCAN", "starting_structure": "a calculated one, made by putting other elements into a structure from the Materials Project or the Crystallography Open Database and relaxing it with the learned potential PET-OMat"}, "values": {"mean_charges_e": {"Sr": 1.36, "Pt": -1.24, "Ge": -0.23}, "mean_basin_volumes_Å3": {"Sr": 18.9, "Pt": 27.9, "Ge": 23.4}}, "ground_state": {"method": "r²SCAN", "program": "our DFT code", "energy_above_hull_meV_per_atom": 31, "magnetic_order": "none"}, "notes_on_the_results": {"notes": ["The remaining notes are on the crystal's structure and ground state.", "Another structure of this formula, one built by analogy with a form of Ca₂Pd₂Ge, in space group Fdd2, lies 13 meV per atom below the crystal."]}, "run_times": {"this_property": ["Our DFT code, r²SCAN single point with Bader charges (10 atoms, 405 k-points): 14 s on 16 vCPUs (AMD EPYC)."]}}